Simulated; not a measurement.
{"formula": "Sr6MnO8", "space_group": "Fm-3m", "property": "relaxed structure and formation energy", "method": {"name": "r²SCAN+U (U = 1.7 eV on Mn)", "program": "dft", "known_error": "On oxides and halides with a U in our tests, it missed measured formation enthalpies by 0.03 eV per atom and volumes by 1% on average. Its competing phases and elements may have used any of our builds. Put on one zero, their energies agreed within 0.13 meV per atom in nine of ten, but about one magnetic run in fifty ended in another state."}, "notes": ["A learned potential took the relaxation's first steps, and DFT finished it. No distortion of lower symmetry was looked for, except any that an order of spins or orbitals brings, so the crystal may be unstable against one.", "The hull is built from a list of measured and predicted phases of these elements, in the same method. Most of those were relaxed by a learned potential and then loosely by DFT, which in a few left the potential's cell as it was.", "The energies of the metals with a U, and of O₂, F₂ and Cl₂, each have a shift that is fitted to measured formation enthalpies.", "A label such as O1 counts that element's sites, in the structure's order.", "The formation energy is relative to fcc Sr (ferromagnetic in r²SCAN, unlike the real metal; the moments lower that metal by about 8 meV per Sr atom), Mn's fitted energy and O₂'s fitted energy.", "Our list of phases has no other structure of this formula, so none was compared.", "Its gap is called direct or indirect in the zone of the magnetic cell, which is twice as large as the crystal's primitive cell and folds its bands.", "In our tests on oxides, the gap in r²SCAN with a U missed measured ones by 0.5 eV on average, and was about as often too wide as too narrow.", "r²SCAN+U can choose the wrong magnetic order, or give one to a crystal that really has none."], "structure": {"cell": {"a": 9.996}, "sites": [["Sr", "24d", 0, 0.25, 0.25], ["Mn", "4a", 0, 0, 0], ["O", "8c", 0.25, 0.25, 0.25], ["O", "24e", 0.201, 0, 0]], "relaxed_in": "r²SCAN+U (U = 1.7 eV on Mn)", "before_relaxation": {"source": "a guess, made by putting other elements into another crystal's structure, and relaxing or resizing it with learned potentials", "space_group": "Fm-3m", "cell": {"a": 9.998}, "sites": [["Sr", "24d", 0, 0.25, 0.25], ["Mn", "4a", 0, 0, 0], ["O", "8c", 0.25, 0.25, 0.25], ["O", "24e", 0.2006, 0, 0]]}}, "values": {"formation_energy_eV_per_atom": -2.807, "energy_above_hull_meV_per_atom": 98, "band_gap_eV": 2.2, "gap_is_direct": true, "least_direct_gap_eV": 2.2, "density_g_per_cm3": 4.71, "volume_Å3_per_atom": 16.65, "magnetic_order": "antiferromagnetic", "kind_of_order_is_decided_in_this_method": true, "net_moment_μB_per_formula_unit": 0.0, "dimensions_of_bonding": 3, "is_polar": false, "nearest_neighbours_Å": {"Mn–O": 2.01, "Sr–O": 2.5}, "neighbours": {"Sr": "6 O (2 at 2.50 and 4 at 2.55 Å) [SrO₆ octahedron, angles 68 to 112°]", "Mn": "6 O at 2.01 Å [MnO₆ octahedron]", "O1": "6 Sr at 2.50 Å", "O2": "1 Mn at 2.01 Å and 4 Sr at 2.55 Å"}, "shortest_distances_of_other_pairs_Å": {"Sr–Sr": 3.53, "Sr–Mn": 3.53}, "lowest_mixture_of_other_formulas": [{"formula": "SrO", "space_group": "Fm-3m", "share_of_atoms": 0.533, "formation_energy_eV_per_atom": -3.05, "structure_is_from": "the Materials Project"}, {"formula": "Sr2MnO4", "space_group": "I4/mmm", "share_of_atoms": 0.467, "formation_energy_eV_per_atom": -2.74, "structure_is_from": "the Materials Project"}], "energy_above_that_mixture_meV_per_atom": 98}, "notes_on_the_results": {"notes": ["Through its 6 O, Sr shares edges with 8 Sr and 2 Mn, and corners with 6 Sr (Sr–O–Sr 158 to 180°). Through its 6 O, Mn shares edges with 12 Sr.", "The relaxed crystal is itself among the listed phases, one built by analogy with a form of Mg₆MnO₈.", "The spins lie 7.1 Å or more apart and hardly couple, so they would be paramagnetic at all but the lowest temperatures.", "Occupations of the d shells' natural orbitals, out of 1 for each spin, with U = 1.7 eV on Mn: Mn, majority 1.00 × 3, 0.53 × 2 and minority 0.29 × 2, 0.11 × 3."]}, "run_times": {"relaxation_and_ground_state": ["The learned potential PET-OMat, first guess at the structure, which DFT may not use (15 atoms): 10 s on 4 vCPUs (AMD EPYC).", "r²SCAN+U single point, 5 runs (spin-polarised): from 10 s (15 atoms, 4×4×4 k-mesh, light settings) to 36 s (30 atoms, 32 k-points, light settings) on 4 vCPUs, summing to 1.9 min.", "r²SCAN+U single point (30 atoms, 108 k-points, spin-polarised): 11 s on 16 vCPUs (AMD EPYC).", "r²SCAN+U relaxation (15 atoms, 4×4×4 k-mesh, spin-polarised, 5 steps): 11 s on 16 vCPUs (AMD EPYC).", "r²SCAN+U single point (15 atoms, 4×4×4 k-mesh, light settings): 7 s on 4 vCPUs (AMD EPYC).", "r²SCAN+U single point with band energies, 2 runs (30 atoms, 108 k-points, spin-polarised): 23 s (bands at 6 k-points) and 32 s (bands at 33 k-points) on 16 vCPUs (AMD EPYC).", "Together these used 29 vCPU-minutes."]}}